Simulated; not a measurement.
{"formula": "Y4Ir3Ag", "space_group": "P4/mmm", "property": "orbital make-up of the electronic states", "method": {"name": "r²SCAN, with Löwdin's projections of the states", "program": "our DFT code", "known_error": "In our tests on 61 crystals, our DFT code and VASP agreed within 0.05 eV on a centre and 1 point on a share nine times in ten, but another choice of orbitals often changes a share by 10 to 60% of itself, and typically moves a centre by 0.1 eV, or by 0.3 for an early metal's d and 0.7 for a metal's p."}, "notes": ["Our DFT code projects the states on free atoms' orbitals, made orthogonal by Löwdin's method, and our own script averages over energy, so counts and shares are approximate.", "A shell's centre is the mean energy of the middle 80% of its filled states, over all its element's atoms, and its marks are the means around their 10% and 90% points. Its count includes its share of the bonds, so a formally empty shell has one too.", "Energies are from the Fermi level, and states are counted down to −12 eV, or −17 for Y 4d. A shell may have gaps between its marks, so its centre is a mean and needn't be a level. Weight in a distant band can pull a mark far out, and the centre too.", "Densities of states are of both spins, and are converged to about 5%, except beside narrow peaks and in dips. Those at the Fermi level are averaged over about 0.1 eV, so beside a steep edge they take in its tail.", "The rest of the states lies in shells that aren't named, such as most elements' outer s, or in no orbital, as between the atoms. Most metals' empty p shells aren't projected on, so their neighbours' counts and shares take in part of that weight.", "The d shell of Y is wide enough to take in part of the neighbours' states, so its weight in the filled states and at the Fermi level can be too high.", "These states are calculated without spin–orbit coupling, which would split Ir 5d."], "caution": "The crystal's structure or ground state is in some doubt; see the notes after the results.", "values": {"filled_shells": {"Y 4d": {"electrons_per_atom": 2.1, "centre_eV": -2.72, "lower_mark_eV": -4.7, "upper_mark_eV": -0.7}, "Ir 5d": {"electrons_per_atom": 8.1, "centre_eV": -2.52, "lower_mark_eV": -3.6, "upper_mark_eV": -1.5}, "Ag 4d": {"electrons_per_atom": 9.7, "centre_eV": -5.63, "lower_mark_eV": -5.8, "upper_mark_eV": -5.0}}, "states_at_the_fermi_level_per_eV_per_atom": 0.5, "mean_states_per_eV_per_atom_in_ranges_from_the_fermi_level": {"−1.5 to 0 eV": 0.42, "−0.3 to 0 eV": 0.58, "0 to 0.3 eV": 0.52, "0 to 1.5 eV": 0.59}, "shares_at_the_fermi_level_percent": {"Y 4d": 38, "Ir 5d": 38, "Ag 4d": 2, "the rest": 23}, "states_at_the_fermi_level_per_eV_per_atom_of_its_element": {"Y 4d": 0.39, "Ir 5d": 0.5, "Ag 4d": 0.061}}, "structure": {"cell": {"a": 4.901, "c": 6.909}, "sites": [["Y", "4i", 0, 0.5, 0.2415], ["Ir", "1a", 0, 0, 0], ["Ir", "1b", 0, 0, 0.5], ["Ir", "1c", 0.5, 0.5, 0], ["Ag", "1d", 0.5, 0.5, 0.5]], "relaxed_in": "r²SCAN", "starting_structure": "a calculated one from the Alexandria database"}, "ground_state": {"method": "r²SCAN", "program": "our DFT code", "energy_above_hull_meV_per_atom": 26, "magnetic_order": "antiferromagnetic", "kind_of_order_is_decided_in_this_method": false}, "notes_on_the_results": {"notes": ["Within 1.5 eV of the Fermi level the density of states, per eV and atom and averaged over about 0.1 eV, is highest (0.80) at the upper end of that range. Within 1.5 eV of the Fermi level it is lowest (0.21) at −0.60 eV.", "The remaining notes are on the crystal's structure and ground state.", "The crystal lies 26 meV per atom above another structure of this formula, one built by analogy with a form of Dy₄Ir₃Ag, in space group R-3m.", "The magnetic order is undecided, since the lowest states are too close to rank with confidence. DFT often gives a metal weak moments that the real one lacks, so this one's may not be real."]}, "run_times": {"this_property": ["Our DFT code, r²SCAN single point with density of states, 2 runs (16 atoms, 10×10×10 k-mesh for the density of states, spin-polarised): 62 s (8×8×8 k-mesh) and 64 s (5×5×5 k-mesh) on 16 vCPUs."]}}